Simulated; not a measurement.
{"formula": "KLiTe", "space_group": "P4/nmm", "property": "Seebeck coefficient against doping and temperature", "of": {"carriers": "electrons"}, "method": {"name": "Boltzmann equation at a constant relaxation time, on r²SCAN's bands with spin–orbit coupling and without rVV10", "program": "The DFT code and BoltzTraP2 26.3.1", "known_error": "In our only tests with gaps over 1 eV in r²SCAN, on three oxides and TiCoSb, whose gaps reach 2.2 eV, it fell short of all 14 measured coefficients, typically by a third."}, "notes": ["BoltzTraP2 interpolated the bands from 72 k-points that symmetry leaves distinct, and misses further points near the edges by about 1 meV.", "Each mass is that of one parabolic band with as many electrons and the same conductivity or Seebeck coefficient.", "The values without an axis are for grains of all orientations side by side.", "While one sign of carrier conducts, the coefficient depends on how the relaxation time changes with energy, and not on its length. The second set of values has scattering in proportion to the density of states, which in doped crystals missed measurements by more, nearly always falling short, and sometimes had the wrong sign.", "Doping only moves the Fermi level in the static crystal's bands, which is crude at 10²¹ per cm³. Phonon drag and polarons are left out, and whether the crystal can be so doped or so heated isn't calculated.", "The remaining notes are on the crystal's structure and ground state.", "The gap in r²SCAN+rVV10 is typically 20 to 30% too narrow, by our tests.", "With spin–orbit coupling a gap in r²SCAN+rVV10 is usually too narrow, so it needn't be nearer the real one than the gap without."], "caution": "Some of these results are doubtful; see the notes after them.", "structure": {"origin_choice": 2, "cell": {"a": 4.806, "c": 7.647}, "sites": [["K", "2c", 0.25, 0.25, 0.3355], ["Li", "2a", 0.75, 0.25, 0], ["Te", "2c", 0.25, 0.25, 0.7999]], "relaxed_in": "r²SCAN+rVV10", "starting_structure": "a measured one from the Crystallography Open Database"}, "values": {"net_doping_per_cm3": [1e+18, 1e+19, 1e+20, 1e+21], "seebeck_coefficient_microvolt_per_K": {"300 K": [-326, -146, -41, null], "600 K": [-418, -227, -84, null], "900 K": [-484, -292, -141, null]}, "seebeck_coefficient_with_scattering_by_density_of_states_microvolt_per_K": {"300 K": [-276, -105, -18, null], "600 K": [-363, -175, -33, null], "900 K": [-416, -222, -57, null]}, "seebeck_coefficient_by_axis_microvolt_per_K": {"a": {"300 K": [-325, -145, -38, null], "600 K": [-416, -225, -82, null], "900 K": [-483, -290, -142, null]}, "c": {"300 K": [-328, -148, -45, null], "600 K": [-421, -230, -87, null], "900 K": [-487, -294, -140, null]}}, "conductivity_over_relaxation_time_1e18_per_ohm_m_s": {"300 K": [0.1, 0.98, 8.2, null], "600 K": [0.094, 0.92, 7.9, null], "900 K": [0.085, 0.83, 7.0, null]}, "conductivity_over_relaxation_time_by_axis_1e18_per_ohm_m_s": {"a": {"300 K": [0.094, 0.91, 7.4, null], "600 K": [0.087, 0.85, 7.0, null], "900 K": [0.078, 0.76, 6.3, null]}, "c": {"300 K": [0.11, 1.1, 9.9, null], "600 K": [0.11, 1.1, 9.5, null], "900 K": [0.099, 0.98, 8.4, null]}}, "fermi_level_above_the_conduction_band_bottom_eV": {"300 K": [-0.03, 0.05, 0.26, null], "600 K": [-0.12, 0.01, 0.24, null], "900 K": [-0.24, -0.05, 0.2, null]}, "conductivity_mass_in_electron_masses": {"300 K": [0.28, 0.29, 0.34, null], "600 K": [0.3, 0.31, 0.36, null], "900 K": [0.33, 0.34, 0.4, null]}, "seebeck_mass_in_electron_masses": {"300 K": [0.27, 0.27, 0.29, null], "600 K": [0.28, 0.28, 0.32, null], "900 K": [0.31, 0.32, 0.4, null]}, "highest_power_factor_over_relaxation_time_1e10_W_per_m_K2_s": {"300 K": 4.8, "600 K": 22, "900 K": 48}, "doping_at_that_power_factor_per_cm3": {"300 K": 4e+20, "600 K": 6e+20, "900 K": 9e+20}, "seebeck_coefficient_at_that_power_factor_microvolt_per_K": {"300 K": -45, "600 K": -88, "900 K": -120}, "with_a_coefficient_of_at_least_100_microvolt_per_K": {"highest_power_factor_over_relaxation_time_1e10_W_per_m_K2_s": {"300 K": 2.1, "600 K": 5.8}, "doping_at_that_power_factor_per_cm3": {"300 K": 1e+19, "600 K": 4e+19}, "seebeck_coefficient_at_that_power_factor_microvolt_per_K": {"300 K": -136, "600 K": -129}}, "gap_of_these_bands_eV": 2.94}, "ground_state": {"method": "r²SCAN+rVV10", "program": "dft", "energy_above_hull_meV_per_atom": 0, "magnetic_order": "none"}, "notes_on_the_results": {"notes": ["The bands have a gap of 2.94 eV, against a gap of 3.18 eV without spin–orbit coupling.", "Within 0.3 eV of their bottom, the conduction bands have minima at Γ (one valley).", "A null Seebeck coefficient at one doping is where the Fermi level would lie over 0.5 eV beyond the gap, which wasn't calculated.", "The highest power factor is sought among the dopings of 10¹⁷ to 10²¹ per cm³ that give the coefficient the carriers' own sign, and leave the Fermi level within 0.5 eV of the gap. At 300, 600 and 900 K it is still rising at one of those limits. At 300 and 600 K its coefficient is under 100 μV/K in size, so the carriers' own conduction of heat would leave a poor thermoelectric.", "The remaining notes are on the crystal's structure and ground state.", "Learned potentials relaxed some other structures of this formula and put them higher, and DFT didn't calculate them, so one may still be lower."]}, "run_times": {"this_property": ["r²SCAN single point, 2 runs (6 atoms): 5 s (75 k-points) and 6 s (216 k-points) on 4 vCPUs (Intel Xeon).", "r²SCAN single point with band energies, 2 runs (6 atoms, 75 k-points): 5 s (bands at 11 k-points) and 7 s (bands at 58 k-points) on 4 vCPUs (Intel Xeon).", "r²SCAN+SOC single point with band energies, 2 runs (6 atoms, 75 k-points): 7 s (bands at 43 k-points) and 8 s (bands at 32 k-points) on 16 vCPUs (Intel Xeon).", "r²SCAN+SOC single point with band energies (6 atoms, 75 k-points, bands at 21 k-points): 13 s on 4 vCPUs (Intel Xeon).", "BoltzTraP2, band interpolation and Boltzmann transport (6 atoms, 8 bands, 72 irreducible k-points): 4 s on 4 vCPUs (Intel Xeon).", "BoltzTraP2, band interpolation and search for valleys (6 atoms, 8 bands, 72 irreducible k-points): 3 s on 4 vCPUs (Intel Xeon).", "Together these used 6.9 vCPU-minutes."]}}